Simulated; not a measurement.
{"formula": "BaB2Te2S6", "space_group": "P-1", "property": "electric field gradients and quadrupole couplings", "method": {"name": "r²SCAN+rVV10", "program": "dft", "known_error": "In our tests on 74 crystals, 83 quadrupole couplings of various elements lay typically 10% from the measured ones, and within 25% four times in five, though small ones can be far off."}, "notes": ["The gradients are for atoms at rest. Vzz is the tensor's principal value of largest size. A coupling is the size of eQVzz/h, for the isotope's tabulated quadrupole moment Q (Stone, IAEA, INDC(NDS)-0833, 2021). A site's number counts its element's sites in the structure's order.", "Spin–orbit coupling is left out, which can move the gradients at and beside Te. In our tests it moved some heavy elements' by next to nothing, and Bi's in Bi₂Se₃ by over half.", "The remaining notes are on the crystal's structure and ground state.", "Without spin–orbit coupling, a narrow gap in r²SCAN+rVV10 of a compound of Sb, Te, Hg or Tl can be too wide as well as too narrow."], "caution": "The crystal's structure or ground state is in some doubt; see the notes after the results.", "structure": {"cell": {"a": 4.653, "b": 5.493, "c": 12.737, "alpha": 91.26, "beta": 100.47, "gamma": 66.55}, "sites": [["Ba", "1a", 0, 0, 0], ["B", "2i", 0.5313, 0.1859, 0.2121], ["Te", "2i", 0.1554, 0.1237, 0.5795], ["S", "2i", 0.2462, 0.1724, 0.7802], ["S", "2i", 0.3642, 0.3649, 0.0873], ["S", "2i", 0.5118, 0.325, 0.3448]], "relaxed_in": "r²SCAN+rVV10", "starting_structure": "a calculated one from the Alexandria database"}, "values": {"sites": {"Ba": {"Vzz_1e21_V_per_m2": 11.4, "asymmetry": 0.2, "isotope": "137Ba", "quadrupole_coupling_size_MHz": 65.3, "highest_NQR_line_MHz": 32.9}, "B": {"Vzz_1e21_V_per_m2": 2.19, "asymmetry": 0.42, "Vzz_axis": "at 89° to its shortest bond (to S)", "isotope": "11B", "quadrupole_coupling_size_MHz": 2.15, "highest_NQR_line_MHz": 1.11}, "Te": {"Vzz_1e21_V_per_m2": -83.8, "asymmetry": 0.13}, "S1": {"Vzz_1e21_V_per_m2": 12.7, "asymmetry": 0.68, "isotope": "33S", "quadrupole_coupling_size_MHz": 21.3, "highest_NQR_line_MHz": 11.5}, "S2": {"Vzz_1e21_V_per_m2": 7.75, "asymmetry": 0.77, "isotope": "33S", "quadrupole_coupling_size_MHz": 13.0, "highest_NQR_line_MHz": 7.12}, "S3": {"Vzz_1e21_V_per_m2": 19.1, "asymmetry": 0.67, "isotope": "33S", "quadrupole_coupling_size_MHz": 32.1, "highest_NQR_line_MHz": 17.2}}}, "ground_state": {"method": "r²SCAN+rVV10", "program": "dft", "energy_above_hull_meV_per_atom": 119, "magnetic_order": "none"}, "notes_on_the_results": {"notes": ["By Löwdin's projections, B's p orbital along the axis of Vzz holds 0.67 electrons, and the two across it 0.83 each on average. These counts move charge from anions to cations, so they compare only between sites with like neighbours, and to about 0.03 electron. In our tests an imbalance of under 0.2 electron followed the gradient poorly.", "The remaining notes are on the crystal's structure and ground state.", "The crystal's relaxation moved far from the starting structure."]}, "run_times": {"this_property": ["r²SCAN+rVV10 single point with electric field gradients (11 atoms, 160 k-points): 13 s on 16 vCPUs (AMD EPYC).", "r²SCAN+rVV10 single point (11 atoms, 160 k-points): 17 s on 16 vCPUs (AMD EPYC).", "Together these used 8.0 vCPU-minutes."]}}